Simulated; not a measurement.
{"formula": "Ag3Sn2Si3P6", "space_group": "I-43m", "property": "core-level binding energy in X-ray photoemission", "of": {"line": "Sn 3d5/2"}, "method": {"name": "HSE06 without the valence electrons' spin–orbit coupling, with a core electron taken out of one atom in a supercell of 28 atoms, and the valence electrons relaxed (ΔSCF)", "program": "dft", "known_error": "In our tests without moments, this calculation in HSE06 put 15 measured lines of elements past Ti too low by 0.4 to 2.8 eV, so only differences between one element's crystals should be set against measurements."}, "notes": ["The hole leaves the supercell charged. The DFT code adds 0.12 eV for its periodic images, with the electrons' permittivity of 20.5 that it gives in r²SCAN.", "Counted from the valence band's top, an energy tells as much of that top as of the atom's charge, and a spectrum that is counted from the Fermi level would lie higher.", "The energies are the calculation's own, with no measured line to set their scale. In the supercell, the DFT code's search for a lower state of the electrons was off. Satellites, vibrations and surfaces are left out."], "caution": "The crystal's structure or ground state is in some doubt; see the notes after the results.", "structure": {"cell": {"a": 10.407}, "sites": [["Ag", "12e", 0.1966, 0, 0], ["Sn", "8c", 0.2053, 0.2053, 0.2053], ["Si", "12d", 0.25, 0.5, 0], ["P", "24g", 0.1257, 0.1257, 0.6266]], "relaxed_in": "r²SCAN", "starting_structure": "a measured one from the Crystallography Open Database"}, "values": {"binding_energy_from_the_valence_band_top_eV": 483.16, "counted_from": "the valence band's top"}, "ground_state": {"method": "r²SCAN", "program": "dft", "energy_above_hull_meV_per_atom": 0, "magnetic_order": "none"}, "notes_on_the_results": {"notes": ["The same calculation in plain r²SCAN gives 485.63 eV. Part of that difference is the core's own, and alike in all of the element's crystals.", "The remaining notes are on the crystal's structure and ground state.", "In r²SCAN, a gap as narrow as this crystal's is often half the real one, or less."]}, "run_times": {"this_property": ["HSE06 single point (28 atoms, 3×3×3 k-mesh): 36 s on 16 vCPUs (AMD EPYC).", "r²SCAN DFPT permittivity and Born charges with their ground state (28 atoms, 4×4×4 k-mesh, 4×4×4 k-mesh for the density and further k-points of its own for the field's response): 2.8 min on 16 vCPUs (AMD EPYC).", "pydefect, image-charge correction: 1 s on 4 vCPUs (Intel Xeon).", "HSE06 ΔSCF core-level binding energy from a ground state and a spin-polarised core-hole run (28 atoms, 3×3×3 k-mesh): 4.8 min on 16 vCPUs (AMD EPYC).", "r²SCAN single point (28 atoms, 3×3×3 k-mesh): 15 s on 4 vCPUs (AMD EPYC).", "r²SCAN ΔSCF core-level binding energy from a ground state and a spin-polarised core-hole run (28 atoms, 3×3×3 k-mesh): 24 s on 16 vCPUs (AMD EPYC).", "Together these used 2.3 vCPU-hours."]}}